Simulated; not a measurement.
{"formula": "CaAu4Cd2", "space_group": "I4/mmm", "property": "electric field gradients and quadrupole couplings", "method": {"name": "r²SCAN", "program": "dft", "known_error": "These runs use's own PAW data, which differ from the ground state's."}, "notes": ["The gradients are for atoms at rest. Vzz is the tensor's principal value of largest size. A coupling is the size of eQVzz/h, for the isotope's tabulated quadrupole moment Q (Stone, IAEA, INDC(NDS)-0833, 2021).", "Spin–orbit coupling is left out, which can move the gradients at and beside Au. In our tests it moved some heavy elements' by next to nothing, and Bi's in Bi₂Se₃ by over half."], "caution": "Some of these results are doubtful; see the notes after them.", "values": {"sites": {"Ca": {"Vzz_1e21_V_per_m2": 0.47, "asymmetry": 0.0, "isotope": "43Ca", "quadrupole_coupling_size_MHz": 0.466, "highest_NQR_line_MHz": 0.1}, "Au": {"Vzz_1e21_V_per_m2": 11.4, "asymmetry": 0.49, "Vzz_axis": "at right angles to c (towards a neighbouring Ca)", "isotope": "197Au", "quadrupole_coupling_size_MHz": 151, "highest_NQR_line_MHz": 78.4}, "Cd": {"Vzz_1e21_V_per_m2": -0.81, "asymmetry": 0.0}}}, "structure": {"cell": {"a": 7.153, "c": 5.556}, "sites": [["Ca", "2a", 0, 0, 0], ["Au", "8h", 0.3032, 0.3032, 0], ["Cd", "4d", 0, 0.5, 0.25]], "relaxed_in": "r²SCAN", "starting_structure": "a calculated one from the Materials Project"}, "ground_state": {"method": "r²SCAN", "program": "dft", "energy_above_hull_meV_per_atom": 0, "magnetic_order": "none"}, "notes_on_the_results": {"notes": ["By Löwdin's projections in the DFT code, Au's d orbitals hold 9.79 electrons, and dxy + dx²−y² − (dxz + dyz)/2 − dz² is 0.00, with z along the axis of Vzz. These counts move charge from anions to cations, so they compare only between sites with like neighbours, and to about 0.03 electron. A positive imbalance makes Vzz more positive, but uneven p orbitals, which aren't counted, often outweigh it.", "The gradient at Au is less sure than the known error says. Those of linear gold(I) were 11 to 38% too small, and those of square-planar gold(III) up to 1.9 mm/s off, most of all where the measured one is near zero.", "At Ca and Cd, a coarser mesh of k-points may change the gradient by up to a quarter, or by 0.04 × 10²¹ V/m² where it is small."]}, "run_times": {"this_property": ["r²SCAN single point with electric field gradients (7 atoms, 2,916 k-points): 83 s on 4 vCPUs (Intel Xeon).", "r²SCAN single point with electric field gradients on a coarser k-mesh as a check (7 atoms, 1,372 k-points): 58 s on 4 vCPUs (Intel Xeon).", "r²SCAN single point (7 atoms, 9×9×9 k-mesh): 16 s on 4 vCPUs (AMD EPYC).", "Together these used 10 vCPU-minutes."]}}